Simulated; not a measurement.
{"formula": "Hf(AsO4)F", "space_group": "C2/m", "property": "Seebeck coefficient against doping and temperature", "of": {"carriers": "holes"}, "method": {"name": "Boltzmann equation at a constant relaxation time, on r²SCAN's bands with spin–orbit coupling", "program": "The DFT code and BoltzTraP2 26.3.1", "known_error": "In our only tests with gaps over 1 eV in r²SCAN, on three oxides and TiCoSb, whose gaps reach 2.2 eV, it fell short of all 14 measured coefficients, typically by a third."}, "notes": ["BoltzTraP2 interpolated the bands from 212 k-points that symmetry leaves distinct, and misses further points near the edges by about 1 meV.", "Each mass is that of one parabolic band with as many holes and the same conductivity or Seebeck coefficient.", "The values without an axis are for grains of all orientations side by side. In so low a symmetry the axes are the conductivity's principal ones, which are found anew at each doping and temperature.", "While one sign of carrier conducts, the coefficient depends on how the relaxation time changes with energy, and not on its length. The second set of values has scattering in proportion to the density of states, which in doped crystals missed measurements by more, nearly always falling short, and sometimes had the wrong sign.", "Doping only moves the Fermi level in the static crystal's bands, which is crude at 10²¹ per cm³. Phonon drag and polarons are left out, and whether the crystal can be so doped or so heated isn't calculated.", "The remaining notes are on the crystal's structure and ground state.", "The gap in r²SCAN is typically 20 to 30% too narrow, by our tests."], "caution": "Some of these results are doubtful; see the notes after them.", "values": {"net_doping_per_cm3": [1e+18, 1e+19, 1e+20, 1e+21], "seebeck_coefficient_microvolt_per_K": {"300 K": [794, 595, 397, 197], "600 K": [836, 638, 439, 239], "900 K": [868, 670, 472, 273]}, "seebeck_coefficient_with_scattering_by_density_of_states_microvolt_per_K": {"300 K": [795, 596, 398, 204], "600 K": [838, 640, 441, 241], "900 K": [865, 667, 469, 269]}, "seebeck_coefficient_by_axis_microvolt_per_K": {"best conducting": {"300 K": [795, 597, 398, 198], "600 K": [831, 633, 434, 233], "900 K": [853, 655, 456, 256]}, "second": {"300 K": [788, 590, 391, 190], "600 K": [836, 638, 440, 241], "900 K": [883, 684, 486, 290]}, "third": {"300 K": [796, 598, 399, 199], "600 K": [863, 665, 466, 270], "900 K": [920, 722, 524, 328]}}, "conductivity_over_relaxation_time_1e18_per_ohm_m_s": {"300 K": [0.004, 0.04, 0.4, 3.8], "600 K": [0.003, 0.03, 0.3, 2.9], "900 K": [0.0024, 0.024, 0.24, 2.3]}, "conductivity_over_relaxation_time_by_axis_1e18_per_ohm_m_s": {"best conducting": {"300 K": [0.0083, 0.083, 0.83, 7.9], "600 K": [0.0063, 0.063, 0.63, 6.0], "900 K": [0.0048, 0.048, 0.48, 4.6]}, "second": {"300 K": [0.0022, 0.022, 0.22, 2.1], "600 K": [0.0016, 0.016, 0.16, 1.6], "900 K": [0.0014, 0.014, 0.14, 1.3]}, "third": {"300 K": [0.0013, 0.013, 0.13, 1.3], "600 K": [0.0011, 0.011, 0.11, 1.1], "900 K": [0.0011, 0.011, 0.11, 1.1]}}, "fermi_level_below_the_valence_band_top_eV": {"300 K": [-0.19, -0.13, -0.07, 0.0], "600 K": [-0.42, -0.3, -0.18, -0.06], "900 K": [-0.66, -0.49, -0.31, -0.12]}, "conductivity_mass_in_electron_masses": {"300 K": [7.1, 7.1, 7.1, 7.5], "600 K": [9.3, 9.3, 9.4, 9.8], "900 K": [12, 12, 12, 12]}, "seebeck_mass_in_electron_masses": {"300 K": [10, 10, 10, 9.3], "600 K": [7.1, 7.1, 7.1, 6.7], "900 K": [6.1, 6.1, 6.1, 5.9]}, "highest_power_factor_over_relaxation_time_1e10_W_per_m_K2_s": {"300 K": 15, "600 K": 17, "900 K": 17}, "doping_at_that_power_factor_per_cm3": {"300 K": 1e+21, "600 K": 1e+21, "900 K": 1e+21}, "seebeck_coefficient_at_that_power_factor_microvolt_per_K": {"300 K": 197, "600 K": 239, "900 K": 273}, "gap_of_these_bands_eV": 5.49}, "structure": {"cell": {"a": 8.796, "b": 6.658, "c": 6.416, "beta": 107.49}, "sites": [["Hf", "4i", 0.2153, 0, 0.1179], ["As", "4i", 0.3503, 0, 0.7064], ["O", "4i", 0.2308, 0, 0.4533], ["O", "4i", 0.4565, 0, 0.2644], ["O", "8j", 0.1962, 0.3142, 0.1401], ["F", "4i", 0.0239, 0, 0.8335]], "relaxed_in": "r²SCAN", "starting_structure": "a calculated one from the Alexandria database"}, "ground_state": {"method": "r²SCAN", "program": "dft", "energy_above_hull_meV_per_atom": 0, "magnetic_order": "none"}, "notes_on_the_results": {"notes": ["The holes are so heavy that they may hop rather than move in bands, which the calculation assumes.", "The bands have a gap of 5.49 eV, against a gap of 5.50 eV without spin–orbit coupling.", "Within 0.3 eV of their top, the valence bands have maxima at a point near k = (0.33, 0.61, −0.13) (one valley), at Γ (one valley, 0.14 eV lower), at a point near k = (0.15, 0.04, 0.1) (2 valleys, 0.20 eV lower), at the zone-boundary point k = (0.5, 0.5, −0.5) (2 valleys, 0.20 eV lower) and further off at other points. Here k is in the reciprocal axes of the conventional cell. Valleys with a barrier of under 15 meV between them count as one.", "The highest power factor is sought among the dopings of 10¹⁷ to 10²¹ per cm³ that give the coefficient the carriers' own sign, and leave the Fermi level within 0.5 eV of the gap. At 300, 600 and 900 K it is still rising at one of those limits."]}, "run_times": {"this_property": ["r²SCAN+SOC single point with band energies, 3 runs (14 atoms, 48 k-points): from 7 s (bands at 5 k-points) to 1.7 min (bands at 175 k-points) on 16 vCPUs, summing to 2.0 min.", "BoltzTraP2, band interpolation and Boltzmann transport (14 atoms, 15 bands, 212 irreducible k-points): 8 s on 4 vCPUs (AMD EPYC).", "BoltzTraP2, band interpolation and search for valleys (14 atoms, 15 bands, 212 irreducible k-points): 4 s on 4 vCPUs (AMD EPYC).", "Together these used 34 vCPU-minutes."]}}